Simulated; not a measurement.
{"formula": "Cs2CrP3O10", "space_group": "P2_1/c", "property": "band gap", "method": {"name": "HSE06, without phonons or spin–orbit coupling", "program": "dft", "known_error": "In our tests on 44 magnetic insulators of 3d metals, HSE06 missed the measured gap, mostly an edge of absorption, by 0.7 eV on average, and was usually too wide."}, "notes": ["Excitations within a partly filled d shell can absorb light far below this gap.", "Coordinates of k are in the reciprocal axes of the conventional cell.", "The remaining notes are on the crystal's structure and ground state.", "r²SCAN+U can choose the wrong magnetic order, or give one to a crystal that really has none."], "values": {"band_gap_eV": 5.19, "gap_type": "direct", "valence_top_at": "zone-boundary point k = (0.5, 0, −0.5)", "conduction_bottom_at": "zone-boundary point k = (0.5, 0, −0.5)", "least_direct_gap_eV": 5.19, "sizes_of_the_largest_moments_within_atomic_spheres_μB": {"Cr": 2.45}}, "structure": {"cell": {"a": 12.418, "b": 9.009, "c": 9.629, "beta": 95.68}, "sites": [["Cs", "4e", 0.0386, 0.1031, 0.2358], ["Cs", "4e", 0.3542, 0.1153, -0.0044], ["Cr", "4e", 0.3461, 0.6488, 0.8588], ["P", "4e", 0.1868, 0.717, 0.5695], ["P", "4e", 0.2404, 0.038, 0.5786], ["P", "4e", 0.4497, 0.5793, 0.1803], ["O", "4e", 0.0713, 0.6698, 0.5577], ["O", "4e", 0.1759, 0.1678, 0.6132], ["O", "4e", 0.1871, 0.6103, 0.127], ["O", "4e", 0.2365, 0.7205, 0.4305], ["O", "4e", 0.2592, 0.631, 0.6785], ["O", "4e", 0.2651, 0.0232, 0.4282], ["O", "4e", 0.3546, 0.0468, 0.6731], ["O", "4e", 0.4302, 0.678, 0.303], ["O", "4e", 0.4401, 0.6575, 0.0405], ["O", "4e", 0.447, 0.5059, 0.7819]], "relaxed_in": "r²SCAN+U (U = 1 eV on Cr)", "starting_structure": "a calculated one from the Materials Cloud three-dimensional crystals database, as copied in the data set Massive Atomic Diversity"}, "ground_state": {"method": "r²SCAN+U", "program": "dft", "energy_above_hull_meV_per_atom": 0, "band_gap_eV": 3.64, "magnetic_order": "antiferromagnetic"}, "notes_on_the_results": {"notes": ["The conduction bands are as low at a point near k = (0.13, 0.22, −0.47), to within 0.01 eV."]}, "run_times": {"this_property": ["HSE06 single point with band energies (64 atoms, 6 k-points, bands at 9 k-points, spin-polarised): 2.4 min on 32 vCPUs (AMD EPYC)."]}}